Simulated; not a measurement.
{"formula": "ScHf2Ir9", "space_group": "P4/mmm", "property": "Mössbauer parameters", "of": {"nucleus": "193Ir"}, "method": {"name": "r²SCAN", "program": "dft", "known_error": "These runs use's own PAW data, which differ from the ground state's."}, "notes": ["Spin–orbit coupling is left out, which can move the gradients at and beside Hf and Ir. In our tests it moved some heavy elements' by next to nothing, and Bi's in Bi₂Se₃ by over half."], "caution": "Some of these results are doubtful; see the notes after them.", "structure": {"cell": {"a": 3.936, "c": 11.794}, "sites": [["Sc", "1a", 0, 0, 0], ["Hf", "2g", 0, 0, 0.3321], ["Ir", "1c", 0.5, 0.5, 0], ["Ir", "2e", 0, 0.5, 0.5], ["Ir", "2h", 0.5, 0.5, 0.3332], ["Ir", "4i", 0, 0.5, 0.1663]], "relaxed_in": "r²SCAN", "starting_structure": "a guess, made by putting other elements into another crystal's structure, and relaxing or resizing it with learned potentials"}, "values": {"sites": {"Ir1": {"isomer_shift_mm_per_s": 0.63, "quadrupole_splitting_mm_per_s": -0.89, "Vzz_1e21_V_per_m2": -5.78, "asymmetry": 0, "Vzz_axis": "along c"}, "Ir2": {"isomer_shift_mm_per_s": 0.55, "quadrupole_splitting_mm_per_s": -0.46, "Vzz_1e21_V_per_m2": -2.92, "asymmetry": 0.27, "Vzz_axis": "at right angles to c"}, "Ir3": {"isomer_shift_mm_per_s": 0.57, "quadrupole_splitting_mm_per_s": -0.52, "Vzz_1e21_V_per_m2": -3.39, "asymmetry": 0, "Vzz_axis": "along c"}, "Ir4": {"isomer_shift_mm_per_s": 0.62, "quadrupole_splitting_mm_per_s": -0.75, "Vzz_1e21_V_per_m2": -4.83, "asymmetry": 0.14, "Vzz_axis": "at right angles to c"}}, "mean_isomer_shift_mm_per_s": 0.59}, "ground_state": {"method": "r²SCAN", "program": "dft", "energy_above_hull_meV_per_atom": 9, "magnetic_order": "none"}, "notes_on_the_results": {"notes": ["The parameters are for atoms at rest. Velocities are for the γ ray of 73 keV. The splitting has the sign of eQVzz, for the ground level's tabulated quadrupole moment Q of +751 mb (Stone, IAEA, INDC(NDS)-0833, 2021). A site's number counts its element's sites in the structure's order.", "At Ir1, a coarser mesh of k-points changes the quadrupole splitting by 0.05 mm/s.", "At Ir2, a coarser mesh of k-points changes the quadrupole splitting by 0.09 mm/s.", "At Ir4, a coarser mesh of k-points changes the quadrupole splitting by 0.10 mm/s.", "By Löwdin's projections in the DFT code, Ir1's d orbitals hold 7.95 electrons, and dxy + dx²−y² − (dxz + dyz)/2 − dz² is +0.15, with z along the axis of Vzz; Ir3's d orbitals hold 7.92 electrons, and dxy + dx²−y² − (dxz + dyz)/2 − dz² is +0.09, with z along the axis of Vzz; Ir4's d orbitals hold 7.94 electrons, and dxy + dx²−y² − (dxz + dyz)/2 − dz² is +0.12, with z along the axis of Vzz. These counts move charge from anions to cations, so they compare only between sites with like neighbours, and to about 0.03 electron. A positive imbalance makes Vzz more positive, but uneven p orbitals, which aren't counted, often outweigh it.", "The isomer shift is against Ir metal, from the density at the nucleus by a straight line that is fitted to the measured shifts of 7 sites. So few sites make the known error itself unsure, and five of them are complex ions, which we calculated in salts of our own choice."]}, "run_times": {"this_property": ["r²SCAN single point with electric field gradients (12 atoms, 1,014 k-points): 2.2 min on 4 vCPUs (Intel Xeon).", "r²SCAN single point with electric field gradients on a coarser k-mesh as a check (12 atoms, 486 k-points): 23 s on 4 vCPUs (Intel Xeon).", "r²SCAN single point (12 atoms, 486 k-points): 42 s on 4 vCPUs (AMD EPYC).", "Together these used 13 vCPU-minutes."]}}